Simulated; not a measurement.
{"formula": "Mo3Al", "space_group": "Pm-3n", "property": "core-level shift in X-ray photoemission", "of": {"line": "Al 2p", "reference": "aluminium, in space group 225"}, "method": {"name": "r²SCAN without spin–orbit coupling, with a core electron lifted to the Fermi level on one atom in a supercell of 32 atoms, and the valence electrons relaxed (ΔSCF). Our own script subtracts the reference crystal's result", "program": "VASP 6.6.1", "known_error": "In our tests on 43 lines of metals it missed the measured shifts by 0.3 eV on average, and Pd's and Pt's in intermetallics were about 0.6 too high."}, "notes": ["A positive shift is a higher binding energy than the reference's. The initial-state part is from the level's depth in the ground state, and the screening part is positive where the hole is screened less well than in the reference. Satellites, vibrations and surfaces are left out.", "The level's depth is from the crystal's own cell, and the screening part from two runs of the supercell with the same settings, with the hole and without. There the hole's atom is a species of its own, and the others may have softer PAW files.", "The reference was calculated at its measured structure."], "values": {"binding_energy_from_the_fermi_level_eV": 71.61, "binding_energy_shift_eV": -1.09, "initial_state_part_eV": -1.52, "screening_part_eV": 0.42, "counted_from": "the Fermi level", "reference_counted_from": "the Fermi level"}, "structure": {"cell": {"a": 4.946}, "sites": [["Mo", "6c", 0.25, 0, 0.5], ["Al", "2a", 0, 0, 0]], "relaxed_in": "r²SCAN", "starting_structure": "a calculated one from the Materials Project"}, "ground_state": {"method": "r²SCAN", "program": "our DFT code", "energy_above_hull_meV_per_atom": 0, "magnetic_order": "none"}, "run_times": {"this_property": ["VASP, r²SCAN ground state with its core levels, 2 runs: 12 s (1 atom, 23×23×23 k-mesh) and 37 s (8 atoms, 686 k-points) on 16 vCPUs (AMD EPYC).", "VASP, r²SCAN ΔSCF core-level binding energy from a ground state and a core-hole run, 2 runs (4×4×4 k-mesh): 77 s (27 atoms) and 6.7 min (32 atoms) on 16 vCPUs (AMD EPYC).", "Together these used 2.4 vCPU-hours.", "Its runs, timed or not, include those on its reference."]}}